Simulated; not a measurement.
{"material": "P-42₁c Pd₄S(001) on Im-3m Ta(100)", "family": "joints between two conductors", "design": {"substrate": "Ta", "film": "Pd4S", "fit": 1}, "method": "One abrupt interface between two stoichiometric slabs in vacuum, at 0 K, with the film strained to the substrate. Indices are on the axes of each space group's standard setting. Each crystal was relaxed beforehand in r²SCAN+rVV10 in VASP. The learned potential PET-MAD ranked its faces and endings, and with D3 chose the arrangement, and but for magnetic metals and some other magnets set the film's thinning and inner displacements and each slab's far face, which DFT holds as they are. r²SCAN+rVV10 in our DFT code (PAW, 480 eV, dipole correction) relaxed up to 6 Å on each side of the interface, and the same atoms of each slab alone, for up to three pairs of endings. The values are those of the pair with the highest work of separation less the cost of its two cuts, which is the potential's less what the bare slabs gain in DFT.", "check_against_measurements": {"summary": "The works were compared with published values for 30 pairs. The 6 pairs of solid elements, whose values rest on estimated surface energies, were 0.27 J/m² off (root mean square), but the 24 of a metal on a carbide, nitride or boride, mostly measured as liquid drops and then raised by 28% (the median by which the solid metals' calculated surface energies exceed their liquids' measured surface tensions), were 1.3 J/m² too high on average, and their differences hardly beat predicting none (1.15 against 1.26 J/m²). The work functions of 41 faces, nearly all of elements, were 0.31 eV off, and 0.11 eV too low on average. Works between other compounds, and the distance, are unchecked. About a fifth of the library was added after this comparison: most of its magnets, ordered alloys and semimetals, every crystal of over 24 atoms, and those with Pr, Nd or a noble gas.", "properties": {"work of separation": {"bar": "missed, with an error in a change of 1.18 J/m², against a bar of 0.45 and 1.44 for predicting no change", "least_change_taken_as_resolved": "1.45 J/m²"}, "contact potential": {"bar": "missed, with an error in a change of 0.41 eV, against a bar of 0.30 and 0.82 for predicting no change", "least_change_taken_as_resolved": "0.45 eV"}}}, "warnings": ["Nothing tests how far the two crystals would react in time, or whether this interface could be grown. Other faces, endings or oxygen contents can give very different values."], "caution": "Some of these results are doubtful; see the notes after them.", "substrate": {"formula": "Ta", "space_group": "Im-3m", "lattice_lengths_A": [3.294, 3.294, 3.294], "face": "(100)", "cells_in_the_ending": 1, "outer_planes_before_relaxing": "Ta, Ta at 1.6 Å", "bare_work_function_eV": 3.93}, "film": {"formula": "Pd4S", "space_group": "P-42_1c", "lattice_lengths_A": [5.136, 5.136, 5.599], "face": "(001)", "cells_in_the_ending": 1, "outer_planes_before_relaxing": "Pd₂, Pd₂ at 1.0 Å, S at 1.9 Å, Pd₂ at 2.8 Å", "on_the_relaxed_bare_face": "each element's outermost atom lies at a depth of 0.0 Å for Pd and 1.6 Å for S", "note": "The lattice lengths are the unstrained crystal's, and the bare levels the strained film's.", "bare_work_function_eV": 4.79}, "fit": "2 cells of Pd₄S(001) on 5 of Ta(100), with [110] along [02-1], in 54.3 Å² and 85 atoms; the film is strained by +1.4% and +1.4% in the plane and −1.5% along its normal", "values": {"work_of_separation_J_per_m2": 5.78, "shortest_distance_across_A": 2.6, "contact_potential_eV": 0.87}, "standard_errors": {}, "definitions": {"work_of_separation_J_per_m2": "The energy to part the interface into two relaxed slabs, with the film still strained.", "shortest_distance_across_A": "The shortest distance between an atom of the substrate and one of the film.", "contact_potential_eV": "The film's work function less the substrate's, on the bare faces that join."}, "search": ["the learned potential PET-MAD, with D3's dispersion, relaxed 48 placings of 3 pairs of endings, and has a work of separation of 5.69 J/m² for this one", "Pd₄S ends, before relaxing and in one cell of its face, in Pd₂, Pd₂ at 1.0 Å, S at 1.9 Å, Pd₂ at 2.8 Å"], "other_endings": ["in the same DFT with Pd₄S ending in S, Pd₂ at 0.9 Å, Pd₂ at 1.9 Å, S at 2.8 Å, which ranks 0.72 J/m² behind: contact potential +1.41 eV and work of separation 5.04 J/m², with a bare work function of 5.34 eV for Pd₄S and S–Ta nearest across (its joined cell's furthest atom, of Pd, moved 2.62 Å; less sure, for a rearranged joined cell and the start of a reaction or of mixing)", "in the same DFT with Pd₄S ending in Pd₂, S at 0.9 Å, Pd₂ at 1.8 Å, Pd₂ at 2.8 Å, which ranks 0.81 J/m² behind: contact potential +1.24 eV and work of separation 5.16 J/m², with a bare work function of 5.17 eV for Pd₄S and S–Ta nearest across (its joined cell's furthest atom, of Pd, moved 1.63 Å; less sure, for a rearranged joined cell, a rearranged bare slab, the start of a reaction or of mixing and a slab that may have changed form)"], "bonding": "shortest distance across 2.60 Å (Pd–Ta, the film's atom first); contacts within 1.17 times their covalent radii and 0.7 Å of both atoms' shortest: Pd–Ta 53.5 per nm² at 2.60–3.09 Å", "structure": {"cell_A": [[3.294, 6.588, 0.0], [-6.588, 3.294, 0.0], [0.0, 0.0, 38.4]], "symbols": "Ta Ta Ta Ta Ta Ta Ta Ta Ta Ta Ta Ta Ta Ta Ta Ta Ta Ta Ta Ta Ta Ta Ta Ta Ta Ta Ta Ta Ta Ta Ta Ta Ta Ta Ta S Pd Pd Pd Pd S Pd Pd Pd Pd S Pd Pd Pd Pd S Pd Pd Pd Pd S Pd Pd Pd Pd S Pd Pd Pd Pd S Pd Pd Pd Pd S Pd Pd Pd Pd S Pd Pd Pd Pd S Pd Pd Pd Pd", "substrate_atoms": 35, "positions_from_the_learned_potential_A": [[-3.3, 3.29, 7.19], [-1.65, 4.94, 8.63], [-3.3, 3.29, 10.3], [-1.65, 4.94, 11.97], [-3.3, 3.29, 13.61], [-1.63, 4.95, 15.22], [-3.32, 3.29, 16.8], [-3.3, 6.59, 7.19], [-1.65, 8.23, 8.63], [-3.3, 6.59, 10.3], [-1.65, 8.24, 11.97], [-3.29, 6.6, 13.59], [-1.66, 8.23, 15.24], [-3.26, 6.64, 16.94], [3.29, 6.59, 7.19], [-4.95, 4.94, 8.63], [3.29, 6.59, 10.3], [-4.94, 4.94, 11.97], [-0.0, 0.0, 13.59], [-4.96, 4.98, 15.23], [-0.01, 0.02, 16.96], [-0.01, 3.29, 7.19], [1.64, 4.94, 8.63], [-0.0, 3.29, 10.3], [1.65, 4.94, 11.97], [0.0, 3.29, 13.59], [1.64, 4.94, 15.25], [0.02, 3.27, 16.97], [-0.01, 6.59, 7.19], [-1.65, 1.64, 8.63], [-0.0, 6.59, 10.3], [-1.65, 1.65, 11.97], [0.0, 6.59, 13.59], [-1.62, 1.63, 15.25], [-0.03, 6.57, 16.93], [0.05, 6.68, 31.21], [-1.32, 5.02, 30.39], [-1.87, 1.75, 30.39], [-1.19, 7.81, 29.61], [1.3, 5.55, 29.61], [-3.25, 8.33, 28.56], [-2.2, 1.22, 27.73], [-1.0, 5.56, 27.73], [1.79, 5.31, 26.75], [-1.69, 8.05, 26.75], [0.05, 6.68, 25.88], [-1.31, 4.96, 25.01], [-1.88, 1.82, 25.01], [-1.12, 7.78, 24.0], [1.22, 5.6, 24.0], [-3.28, 8.3, 23.17], [-2.19, 1.25, 22.17], [-0.94, 5.45, 22.26], [1.74, 5.15, 21.32], [-1.78, 8.15, 21.35], [-3.14, 1.92, 20.18], [-0.18, 6.29, 19.8], [-1.73, 1.72, 18.3], [-1.56, 8.33, 18.33], [1.65, 4.99, 18.28], [-4.89, 5.03, 31.21], [-6.26, 3.37, 30.39], [-3.52, 6.69, 30.39], [0.45, 2.87, 29.61], [-3.65, 3.9, 29.61], [-1.6, 3.39, 28.56], [-3.85, 6.16, 27.73], [-5.94, 3.92, 27.73], [-3.15, 3.67, 26.75], [-0.05, 3.11, 26.75], [-4.89, 5.04, 25.88], [-6.25, 3.32, 25.01], [-3.53, 6.76, 25.01], [0.53, 2.84, 24.0], [-3.72, 3.95, 24.0], [-1.58, 3.41, 23.2], [-3.79, 6.1, 22.34], [-6.03, 3.95, 22.37], [-2.66, 4.1, 20.65], [0.02, 3.41, 19.9], [-5.03, 5.07, 20.63], [-0.03, 0.1, 19.72], [-3.27, 6.67, 19.67], [-4.85, 4.91, 18.26], [-1.74, 4.81, 18.21]], "relaxed_positions_A": [[-3.3, 3.29, 7.19], [-1.65, 4.94, 8.63], [-3.3, 3.29, 10.3], [-1.65, 4.94, 11.97], [-3.3, 3.3, 13.64], [-1.66, 4.93, 15.25], [-3.33, 3.28, 16.81], [-3.3, 6.59, 7.19], [-1.65, 8.23, 8.63], [-3.3, 6.59, 10.3], [-1.65, 8.24, 11.97], [-3.3, 6.6, 13.64], [-1.67, 8.23, 15.25], [-3.29, 6.62, 16.97], [3.29, 6.59, 7.19], [-4.95, 4.94, 8.63], [3.29, 6.59, 10.3], [-4.94, 4.94, 11.97], [-0.01, 0.01, 13.63], [-4.97, 4.97, 15.26], [-0.04, 0.01, 16.98], [-0.01, 3.29, 7.19], [1.64, 4.94, 8.63], [-0.0, 3.29, 10.3], [1.65, 4.94, 11.97], [0.0, 3.3, 13.63], [1.62, 4.95, 15.27], [-0.01, 3.28, 16.99], [-0.01, 6.59, 7.19], [-1.65, 1.64, 8.63], [-0.0, 6.59, 10.3], [-1.65, 1.65, 11.97], [-0.0, 6.59, 13.64], [-1.65, 1.63, 15.26], [-0.07, 6.54, 16.96], [0.1, 6.78, 31.26], [-1.27, 5.13, 30.44], [-1.82, 1.85, 30.43], [-1.15, 7.91, 29.66], [1.34, 5.65, 29.65], [-3.2, 8.44, 28.61], [-2.15, 1.32, 27.78], [-0.95, 5.67, 27.78], [1.84, 5.42, 26.8], [-1.64, 8.16, 26.8], [0.1, 6.79, 25.93], [-1.26, 5.07, 25.05], [-1.83, 1.93, 25.05], [-1.07, 7.88, 24.05], [1.27, 5.7, 24.05], [-3.25, 8.37, 23.2], [-2.09, 1.33, 22.26], [-0.9, 5.61, 22.33], [1.71, 5.18, 21.3], [-1.79, 8.16, 21.3], [-3.07, 1.92, 20.29], [-0.21, 6.31, 19.79], [-1.77, 1.71, 18.31], [-1.61, 8.32, 18.34], [1.63, 4.97, 18.32], [-4.84, 5.13, 31.26], [-6.21, 3.48, 30.44], [-3.47, 6.79, 30.43], [0.5, 2.97, 29.66], [-3.6, 4.01, 29.65], [-1.55, 3.5, 28.61], [-3.8, 6.26, 27.78], [-5.89, 4.02, 27.78], [-3.1, 3.77, 26.8], [0.0, 3.22, 26.8], [-4.84, 5.14, 25.93], [-6.2, 3.42, 25.05], [-3.48, 6.87, 25.05], [0.58, 2.94, 24.05], [-3.67, 4.05, 24.05], [-1.52, 3.56, 23.23], [-3.82, 6.21, 22.37], [-5.93, 3.96, 22.41], [-2.53, 4.08, 20.84], [0.04, 3.36, 19.88], [-4.97, 5.07, 20.64], [-0.05, 0.13, 19.75], [-3.27, 6.6, 19.69], [-4.87, 4.89, 18.27], [-1.79, 4.77, 18.28]], "largest_force_eV_per_A": 0.047}, "notes_on_the_results": {"warnings": ["The joined cell has rearranged, moving an atom of Pd in Pd₄S by 2.0 Å, and another search could end elsewhere.", "The crystals have begun to react or mix, and the values include that. These atoms have lost at least half of their shortest bonds to their own crystal, and are bonded to the other: 1 Pd of Pd₄S (from S to Ta)."]}, "run_times": ["structure search with the learned potential PET-MAD and D3 (85 atoms): 310 s on 16 vCPUs (AMD EPYC).", "r²SCAN+rVV10 relaxation of a slab in our DFT code, 7 runs (35 to 85 atoms): 23 to 319 s each on 16 vCPUs (AMD EPYC, Intel Xeon).", "r²SCAN+rVV10 single point of a slab in our DFT code, 7 runs (35 to 85 atoms): 27 to 214 s each on 16 vCPUs (AMD EPYC, Intel Xeon)."]}